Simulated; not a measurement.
{"formula": "Na3NiRh3O8", "space_group": "R-3m", "property": "relaxed structure and formation energy", "method": {"name": "r²SCAN+U (U = 2.4 eV on Ni)", "program": "dft", "known_error": "On oxides and halides with a U in our tests, it missed measured formation enthalpies by 0.03 eV per atom and volumes by 1% on average. Its competing phases and elements may have used any of our builds. Put on one zero, their energies agreed within 0.13 meV per atom in nine of ten, but about one magnetic run in fifty ended in another state."}, "notes": ["A learned potential took the relaxation's first steps, and DFT finished it. No distortion of lower symmetry was looked for, except any that an order of spins or orbitals brings, so the crystal may be unstable against one.", "The hull is built from a list of measured and predicted phases of these elements, in the same method. Most of those were relaxed by a learned potential and then loosely by DFT, which in a few left the potential's cell as it was.", "The energies of the metals with a U, and of O₂, F₂ and Cl₂, each have a shift that is fitted to measured formation enthalpies.", "The states at the Fermi level are averaged over about 0.1 eV.", "A label such as O1 counts that element's sites, in the structure's order.", "The formation energy is relative to bcc Na, Ni's fitted energy, fcc Rh and O₂'s fitted energy.", "Our list of phases has no other structure of this formula, so none was compared.", "The calculation leaves out spin–orbit coupling, which is strong on Rh, and can change or remove the moments, and with them the order and any gap.", "r²SCAN+U can choose the wrong magnetic order, or give one to a crystal that really has none."], "caution": "Some of these results are doubtful; see the notes after them.", "structure": {"cell": {"a": 6.086, "c": 15.707}, "sites": [["Na", "9d", 0.5, 0, 0.5], ["Ni", "3a", 0, 0, 0], ["Rh", "9e", 0.5, 0, 0], ["O", "6c", 0, 0, 0.2654], ["O", "18h", 0.1646, 0.8354, 0.6027]], "relaxed_in": "r²SCAN+U (U = 2.4 eV on Ni)", "before_relaxation": {"source": "a calculated one from the Alexandria database", "space_group": "R-3m", "cell": {"a": 6.183, "c": 15.948}, "sites": [["Na", "9d", 0.5, 0, 0.5], ["Ni", "3a", 0, 0, 0], ["Rh", "9e", 0.5, 0, 0], ["O", "6c", 0, 0, 0.266], ["O", "18h", 0.1646, 0.8354, 0.603]]}}, "values": {"formation_energy_eV_per_atom": -1.347, "energy_above_hull_meV_per_atom": 25, "band_gap_eV": 0.0, "states_at_fermi_level_per_eV_per_atom": 0.26, "unenhanced_sommerfeld_coefficient_mJ_per_K2_per_mol_of_atoms": 0.61, "density_g_per_cm3": 5.58, "volume_Å3_per_atom": 11.2, "magnetic_order": "ferrimagnetic", "kind_of_order_is_decided_in_this_method": true, "net_moment_μB_per_formula_unit": 0.0, "dimensions_of_bonding": 3, "is_polar": false, "nearest_neighbours_Å": {"Rh–O": 2.01, "Ni–O": 2.04, "Na–O": 2.34}, "neighbours": {"Na": "6 O (2 at 2.34 and 4 at 2.39 Å) [NaO₆ octahedron, angles 80 to 100°]", "Ni": "6 O at 2.04 Å [NiO₆ octahedron, angles 82 to 98°]", "Rh": "6 O (4 at 2.01 and 2 at 2.06 Å) [RhO₆ octahedron, angles 83 to 97°]", "O1": "3 Rh at 2.06 Å and 3 Na at 2.34 Å", "O2": "2 Rh at 2.01 Å, 1 Ni at 2.04 Å and 2 Na at 2.39 Å"}, "shortest_distances_of_other_pairs_Å": {"Na–Na": 3.04, "Ni–Rh": 3.04, "Rh–Rh": 3.04, "Na–Ni": 3.15, "Na–Rh": 3.15}, "lowest_mixture_of_other_formulas": [{"formula": "Na2NiRhO4", "space_group": "P2/m", "share_of_atoms": 0.533, "formation_energy_eV_per_atom": -1.441, "structure_is_from": "Alexandria"}, {"formula": "NaRh2O4", "space_group": "Pnma", "share_of_atoms": 0.467, "formation_energy_eV_per_atom": -1.293, "structure_is_from": "the Materials Project"}], "energy_above_that_mixture_meV_per_atom": 25}, "notes_on_the_results": {"notes": ["Through its 6 O, Na shares edges with 4 Na, 2 Ni and 4 Rh, and corners with 6 Rh. Through its 6 O, Ni shares edges with 6 Na and 6 Rh. Through its 6 O, Rh shares edges with 4 Na, 2 Ni and 4 Rh, and corners with 6 Na.", "Occupations of the d shells' natural orbitals, out of 1 for each spin, with U = 2.4 eV on Ni: Ni, majority 1.00 × 3, 0.95 × 2 and minority 1.00 × 2, 0.99, 0.19 × 2.", "The electrons with a U may settle in several states, and this is the lowest that a search found in this cell.", "Its Fermi level lies about 0.4 eV below a gap of about 1.3 eV, with 2 holes between them for every 15 atoms.", "The crystal comes out as a metal with its U, which suits insulators: a U favours moments, and an order of charges or orbitals that would open a gap can be missed."]}, "run_times": {"relaxation_and_ground_state": ["The learned potential PET-OMat, first guess at the structure, which DFT may not use (15 atoms): 8 s on 4 vCPUs (AMD EPYC).", "r²SCAN+U single point (15 atoms, 4×4×4 k-mesh, spin-polarised): 34 s on 4 vCPUs (Intel Xeon).", "r²SCAN+U single point, 7 runs (spin-polarised, light settings): from 27 s (15 atoms, 196 k-points) to 9.2 min (30 atoms, 108 k-points) on 16 vCPUs (Intel Xeon), summing to 16 min.", "r²SCAN+U search for the lowest filling of the orbitals, 2 runs (15 atoms, 16 k-points, spin-polarised, light settings): 9 to 30 s each on 4 vCPUs (Intel Xeon).", "r²SCAN+U single point, 9 runs (15 atoms): from 5 s (3×3×3 k-mesh, spin-polarised, light settings) to 23 s (196 k-points, spin-polarised, light settings) on 4 vCPUs (Intel Xeon), summing to 2.2 min.", "r²SCAN+U single point, 8 runs (spin-polarised): from 7 s (15 atoms, 5×5×5 k-mesh, light settings) to 50 s (30 atoms, 108 k-points, light settings) on 16 vCPUs (Intel Xeon), summing to 2.8 min.", "r²SCAN+U relaxation, 2 runs (15 atoms, 6×6×6 k-mesh): 11 s (spin-polarised, 6 steps) and 18 s (7 steps) on 16 vCPUs.", "r²SCAN+U single point with band energies, 3 runs (15 atoms, 8×8×8 k-mesh, spin-polarised): from 20 s (bands at 29 k-points) to 28 s (bands at 162 k-points) on 16 vCPUs (Intel Xeon), summing to 68 s.", "Together these used 5.7 vCPU-hours."]}}